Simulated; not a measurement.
{"formula": "USnO", "space_group": "P4/nmm", "property": "magnetic ground state among collinear orders", "method": {"name": "r²SCAN", "program": "dft", "known_error": "On compounds of Ce, Yb and the actinides in our tests, it told rightly whether a magnet has a net moment or is an antiferromagnet in 29 of 41, and gave moments to 30 of 43 that have no magnetic order. Its competing phases and elements may have used any of our builds. Put on one zero, their energies agreed within 0.13 meV per atom in nine of ten, but about one magnetic run in fifty ended in another state."}, "notes": ["The moments are spins alone, and a site's is that within a sphere whose radius is about 0.4 of its atom's shortest bond.", "The values with spin–orbit coupling rest on a further run, with no atom moved and the spins started along c. All the others leave it out. A small change in an actinide's spin doesn't show that the coupling matters little.", "The polarisation is averaged over about 0.1 eV.", "A partly filled 5f shell has several states in r²SCAN, and a calculation can end in one that is up to 0.1 eV per atom above the lowest, with another gap and another ranking of the magnetic orders. In our tests, r²SCAN's volumes for metals with moments on uranium ran from 4% too small to 7% too large.", "The moments on uranium are the spins alone, without the orbital moment, which opposes the spin and is usually as large or larger. The real moments on uranium, and their order, may be quite different, and in many such metals they vanish.", "DFT can miss strong correlation in the 5f bands of uranium, so the real states at the Fermi level may be quite different.", "Without a U, r²SCAN can turn an insulating oxide or halide with moments into a metal.", "r²SCAN can give a metal moments that are too large, or that the real one lacks, and can choose the wrong order."], "caution": "Some of these results are doubtful; see the notes after them.", "structure": {"origin_choice": 2, "cell": {"a": 3.994, "c": 7.888}, "sites": [["U", "2c", 0.25, 0.25, 0.1544], ["Sn", "2c", 0.25, 0.25, 0.5777], ["O", "2a", 0.75, 0.25, 0]], "relaxed_in": "r²SCAN", "starting_structure": "a calculated one from the Alexandria database"}, "values": {"magnetic_order": "ferromagnetic", "kind_of_order_is_decided_in_this_method": false, "net_moment_μB_per_formula_unit": 2.75, "magnetisation_T": 0.51, "site_moments_μB": {"U": 2.1, "O": -0.05}, "spin_polarisation_at_fermi_level_percent": 75, "with_spin_orbit": {"sizes_of_spin_moments_μB": {"U": 1.97}, "net_spin_moment_μB_per_formula_unit": 2.57}, "without_it_on_the_same_k_points": {"sizes_of_spin_moments_μB": {"U": 2.11}, "net_spin_moment_μB_per_formula_unit": 2.7}, "list_of_orders_from_another_structure_or_filling": [{"order": "spins opposed in half of the U–U pairs at 3.70 Å and 3/4 at 3.97 Å", "energy_meV_per_magnetic_atom": -64}, {"order": "spins opposed in 3/4 of the U–U pairs at 3.70 Å and half at 3.97 Å", "energy_meV_per_magnetic_atom": -56}, {"order": "spins opposed in half of the U–U pairs at 3.70 Å and half at 3.97 Å", "energy_meV_per_magnetic_atom": -42}, {"order": "spins opposed in 1/4 of the U–U pairs at 3.70 Å and half at 3.97 Å", "energy_meV_per_magnetic_atom": -36}, {"order": "spins opposed in all of the U–U pairs at 3.70 Å and none at 3.97 Å", "energy_meV_per_magnetic_atom": -23}, {"order": "parallel spins", "energy_meV_per_magnetic_atom": 0}]}, "ground_state": {"method": "r²SCAN", "program": "dft", "energy_above_hull_meV_per_atom": 31}, "notes_on_the_results": {"notes": ["By their coarse meshes of k-points, the list's energies can be several meV off.", "The magnetic order is undecided, since an order that lay near or below parallel spins in rougher runs has no final run on this structure. The values are for the lowest that has one.", "This is the lowest state found from ten collinear starts. The list's distances and energies, per U, are from rougher runs with fewer k-points, on the structure to which parallel spins first relaxed. With the two compared states relaxed and with the full k-points, the best other state lies 38 meV per U higher. The list leaves out further states, from −33 up.", "Parallel spins gain 123 meV per U by a distortion that changes the crystal's symmetry, to which an opposed order led. Much of that gain may come from another filling of the f orbitals, and not from the atoms' moves.", "A distortion to a lower symmetry shifts atoms by up to 0.03 Å, which is averaged out in the structure that is given. Before that averaging, U has 4 O at 2.31 to 2.36 Å.", "Another order, which lay 56 meV per U below parallel spins in the rougher runs, has no final run on this state's structure. So their lead may be smaller.", "The list is from before parallel spins gained 123 meV per U, so its differences hold much of that gain, and aren't couplings of the spins.", "Spin–orbit coupling takes the ground state's density of states at the Fermi level from 0.51 to 0.63 per eV per atom."]}}